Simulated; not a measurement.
{"formula": "Ag(NH3)I", "space_group": "P2_1/m", "property": "band gap", "method": {"name": "HSE06, without phonons or spin–orbit coupling, but for the values that name the coupling", "program": "dft", "known_error": "In our tests on 80 compounds of Cu or Ag, HSE06 missed the measured gap by 0.35 eV on average, and was usually too narrow."}, "notes": ["HSE06's band edges were sought on its k-mesh, at points where the ground state's bands lie at or near their edges, and where its own levels pointed to a narrower gap. So a place that symmetry doesn't fix is usually taken from those bands, and is only rough.", "The change that spin–orbit coupling makes to the gap is from HSE06 made self-consistent with it.", "Coordinates of k are in the reciprocal axes of the conventional cell."], "structure": {"cell": {"a": 4.457, "b": 5.964, "c": 6.996, "beta": 96.27}, "sites": [["Ag", "2e", 0.1332, 0.25, 0.0219], ["N", "2e", 0.9677, 0.25, 0.3106], ["H", "2e", 0.1406, 0.25, 0.4185], ["H", "4f", 0.1627, 0.6128, 0.6722], ["I", "2e", 0.5515, 0.25, 0.7656]], "relaxed_in": "r²SCAN+rVV10", "starting_structure": "a calculated one, made by putting other elements into a structure from the Materials Project or the Crystallography Open Database and relaxing it with the learned potential PET-OMat"}, "values": {"band_gap_eV": 3.16, "gap_type": "indirect", "valence_top_at": "near k = (0.07, 0.33, −0.17)", "conduction_bottom_at": "Γ", "least_direct_gap_eV": 3.24, "least_direct_gap_at": "Γ", "band_gap_with_spin_orbit_eV": 3.09, "least_direct_gap_with_spin_orbit_eV": 3.2}, "ground_state": {"method": "r²SCAN+rVV10", "program": "dft", "energy_above_hull_meV_per_atom": 41, "band_gap_eV": 2.43, "band_gap_with_spin_orbit_eV": 2.39, "magnetic_order": "none"}, "run_times": {"this_property": ["HSE06 single point with band energies, 2 runs (12 atoms): 7 s (24 k-points, bands at 1 k-point) and 12 s (54 k-points, bands at 5 k-points) on 16 vCPUs.", "HSE06+SOC single point with band energies (12 atoms, 24 k-points, bands at 1 k-point): 2.0 min on 16 vCPUs (Intel Xeon).", "Together these used 37 vCPU-minutes."]}}